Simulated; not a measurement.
{"material": "amorphous SiO₂/largely crystalline HfO₂ with an oxide layer of P", "family": "dipole layers between amorphous silica and largely crystalline hafnia", "design": {"dopant": "P", "codopant": null, "share": 50}, "added_cations_1e14_per_cm2": {"P": 7.26}, "method": "Learned potentials made this structure. NEP89 quenched the two films, and PET-MAD relaxed them, and then, with every mass set to 25 u, melted the middle of the stack at 5000 K, held it at 3200 K for 4.5 ps, cooled it to 1400 K in 9 ps and then to 100 K, and relaxed it. r²SCAN at 500 eV (PAW, Γ point, dipole correction) then relaxed it for up to 12 steps, towards 0.12 eV/Å. Atoms tagged 0 stayed where the potentials put them, and those tagged 2 moved as one body. The undoped stacks' and crystalline oxides' values were calculated beforehand in the DFT code, with the same PAW files. A threshold shift is the vacuum step of a blank, which is the same stack with a layer of HfO₂, less this stack's. In trials with P alone, no chain of bonds joined the silica to the hafnia in 3 of 16 cells. The shift of such a cell is that of two separate faces with the oxide between them, and not of a bonded gate stack.", "check_against_measurements": "This method missed its check: for six elements, differences between mean shifts were 0.32 V off, where 0.25 was allowed and predicting no change gives 0.44. That supports a large change's direction, and not its size. The other quantities are unchecked. No measured shift was compared for P.", "limits": "There is no silicon channel, gate metal or fixed charge, and the layer was put at the interface by hand. The potentials have no explicit long-range electrostatics. PET-MAD's energies favour large dipoles more than r²SCAN's do, so it probably exaggerates differences between layers. The slab's free faces can set its gap. The melt's height is fixed by an assumed volume for each oxide, which the added thickness mostly repeats.", "note": "This is one small glass. Its step scatters from glass to glass by 0.6 to 1.2 V, depending on the layer, so only the mean of many is a prediction. A state's shares are as the DFT code divides it among the atoms, and another division would give other shares.", "zero_of_the_shifts": "The blank only adds HfO₂ to HfO₂, which should shift nothing, yet its vacuum step lies 0.26 ± 0.05 V from that of the stack with no layer, for an unknown cause. So the zero of these shifts is unsure by about that much, and those from the blank were mostly more negative than the measured ones.", "threshold_shift_of_all_cells_V": {"mean": -0.386, "standard_error": 0.126, "cells": 123, "mean_from_the_stack_with_no_layer": -0.117}, "r2SCAN": {"vacuum_step_hafnia_less_silica_eV": 0.332, "slab_gap_eV": 3.051, "highest_filled_state_shares": {"Si": 0.0, "O": 0.94, "Hf": 0.02, "P": 0.03}, "lowest_empty_state_shares": {"Si": 0.4, "O": 0.6, "Hf": 0.0, "P": 0.0}, "threshold_shift_V": -2.353, "largest_force_left_eV_per_angstrom": 0.085, "dopants": {"P": {"effective_coordination_number": 3.82, "oxygen_bond_angstrom": 1.537, "share_of_its_oxygens_on_Si": 0.33, "share_of_its_oxygens_on_Hf": 0.47}}, "Si_O_Si_bridges": 43, "oxygens_on_one_Si": 10, "O_O_bonds": 0}, "structure_from_the_learned_potentials": {"cell_angstrom": [10.5, 10.5, 30.0], "elements": "Si O O Si O O Si O O O O O O O O O O O Si Si O Si O O O O Si Si O O Si O O Si Si O Si O Si Si O O O O Si Si O O O O O O O Si Si O O O Si Si Si O O Si O O O Si O O O Si O Hf Hf O Hf O O O Hf O O Hf O O O O O O Hf Hf Hf O O O O Hf O Hf Hf O O Hf Hf O O Hf O Hf Hf O Hf O Hf O Hf O O O O O Hf O O Hf O O O Hf O O O O O O O O O O O Hf O Hf O O P O O P P O O O O O P O O O O O O O P P O O O P O P", "tags": "1101100101110010011011110110010001000101000001111001001000110110100010101112221221122122211212112222111212211222211211112211221211212112212211121111111111111111111111111111", "positions_angstrom": [[1.742, 9.734, 11.537], [2.902, 7.254, 9.168], [6.627, 9.704, 5.259], [9.577, 0.268, 10.788], [7.706, 7.301, 9.851], [6.718, 4.893, 7.453], [4.509, 2.993, 8.166], [5.881, 2.934, 9.026], [7.6, 8.615, 7.551], [0.202, 10.206, 11.836], [9.353, 6.09, 11.464], [6.589, 9.592, 9.759], [5.556, 5.339, 5.116], [1.045, 4.351, 5.777], [4.132, 9.981, 9.81], [8.348, 3.036, 8.116], [1.243, 9.675, 5.39], [7.493, 4.738, 10.035], [0.172, 5.846, 10.596], [0.204, 8.68, 6.167], [5.201, 8.738, 11.925], [5.41, 9.874, 10.769], [2.678, 0.553, 11.918], [0.252, 6.984, 9.453], [4.457, 6.346, 7.236], [5.809, 0.748, 11.577], [3.967, 4.572, 13.306], [7.862, 9.688, 6.336], [9.864, 2.401, 6.08], [0.043, 4.32, 10.122], [4.021, 10.445, 8.276], [7.293, 3.114, 5.668], [2.915, 6.08, 5.143], [0.593, 2.87, 9.686], [3.371, 5.82, 8.298], [4.822, 3.277, 6.587], [7.117, 3.914, 8.697], [9.096, 9.63, 9.732], [1.555, 5.878, 6.032], [7.848, 6.075, 10.891], [3.652, 4.265, 8.716], [3.831, 10.454, 5.155], [1.917, 5.953, 7.614], [3.85, 1.557, 8.365], [6.113, 4.17, 6.114], [2.568, 2.206, 11.978], [3.396, 6.082, 12.889], [7.82, 4.554, 17.081], [5.918, 7.663, 14.063], [1.891, 1.73, 6.008], [5.171, 9.845, 7.294], [1.932, 2.62, 10.564], [8.015, 0.734, 6.825], [0.844, 2.901, 6.513], [6.526, 6.157, 13.793], [9.223, 9.119, 5.658], [2.683, 10.059, 7.44], [0.941, 3.118, 8.126], [1.348, 8.088, 8.952], [7.824, 8.757, 9.173], [2.395, 0.167, 5.954], [1.508, 6.052, 11.484], [1.117, 6.779, 13.903], [8.362, 2.306, 6.646], [1.61, 9.328, 9.97], [4.749, 7.971, 5.237], [0.517, 7.113, 5.775], [4.431, 6.442, 5.621], [9.83, 5.722, 16.142], [0.293, 8.938, 7.774], [10.11, 1.608, 10.016], [5.069, 9.499, 5.695], [5.055, 0.367, 21.187], [6.09, 2.213, 20.778], [1.066, 8.99, 20.694], [3.7, 9.122, 23.065], [4.817, 7.374, 23.353], [6.182, 0.371, 24.826], [2.167, 3.907, 20.377], [3.698, 5.628, 23.065], [4.815, 0.373, 23.351], [0.269, 6.221, 18.789], [2.774, 5.713, 18.568], [7.481, 9.117, 24.454], [3.7, 2.125, 23.063], [10.271, 7.327, 21.179], [8.95, 5.62, 23.065], [6.226, 2.117, 22.867], [8.625, 0.367, 24.876], [7.415, 3.706, 20.647], [9.148, 7.498, 19.116], [2.232, 9.121, 24.458], [0.974, 5.584, 20.651], [3.376, 3.875, 24.877], [2.514, 5.913, 16.188], [4.882, 3.788, 21.247], [8.625, 3.866, 24.875], [4.815, 3.876, 23.351], [8.63, 7.369, 24.882], [7.477, 2.116, 24.452], [0.887, 4.967, 17.197], [0.785, 3.754, 15.383], [2.747, 9.137, 19.561], [2.229, 2.123, 24.453], [3.954, 7.468, 19.581], [0.933, 3.874, 24.827], [8.952, 9.117, 23.065], [3.889, 0.29, 19.319], [5.176, 5.642, 19.569], [10.069, 7.369, 23.357], [10.065, 3.868, 23.352], [0.98, 9.112, 22.874], [7.48, 5.618, 24.454], [0.007, 8.905, 19.104], [6.483, 9.21, 20.769], [3.381, 7.376, 24.884], [0.769, 2.117, 20.709], [7.638, 7.598, 20.57], [4.508, 9.786, 14.175], [7.643, 0.617, 21.003], [6.228, 9.115, 22.87], [6.188, 7.369, 24.827], [3.874, 3.987, 19.303], [2.392, 1.147, 20.259], [6.183, 3.872, 24.825], [2.229, 5.624, 24.457], [2.361, 7.053, 20.828], [0.976, 2.117, 22.869], [10.367, 3.721, 18.351], [8.508, 3.676, 18.821], [6.228, 5.619, 22.869], [3.314, 0.788, 17.467], [0.978, 5.617, 22.871], [10.274, 3.906, 21.243], [8.089, 9.805, 19.074], [3.376, 0.375, 24.876], [8.949, 2.116, 23.061], [4.785, 2.211, 19.213], [0.938, 7.368, 24.832], [0.934, 0.373, 24.827], [0.09, 0.261, 21.313], [6.72, 5.698, 20.778], [5.256, 9.16, 19.223], [10.066, 0.368, 23.352], [6.938, 9.845, 13.304], [5.438, 4.956, 13.829], [3.653, 5.921, 17.197], [8.304, 0.699, 11.721], [2.417, 3.164, 17.653], [8.332, 5.847, 16.411], [2.0, 6.849, 12.755], [7.606, 5.972, 15.003], [6.984, 1.949, 13.503], [2.35, 1.802, 15.494], [1.554, 2.539, 13.261], [7.282, 1.754, 18.864], [5.529, 9.042, 13.466], [8.136, 7.1, 17.272], [2.284, 8.352, 12.284], [3.138, 3.961, 14.565], [9.518, 1.624, 19.525], [0.789, 1.199, 17.445], [8.354, 5.556, 19.515], [4.287, 7.276, 17.47], [7.023, 0.814, 12.608], [1.894, 3.045, 14.703], [5.175, 7.532, 21.252], [4.558, 4.711, 17.229], [3.792, 3.31, 12.232], [2.128, 1.702, 17.14], [6.997, 6.192, 12.251], [8.261, 0.739, 19.554]]}, "structure_after_r2SCAN": {"cell_angstrom": [10.5, 10.5, 30.0], "elements": "Si O O Si O O Si O O O O O O O O O O O Si Si O Si O O O O Si Si O O Si O O Si Si O Si O Si Si O O O O Si Si O O O O O O O Si Si O O O Si Si Si O O Si O O O Si O O O Si O Hf Hf O Hf O O O Hf O O Hf O O O O O O Hf Hf Hf O O O O Hf O Hf Hf O O Hf Hf O O Hf O Hf Hf O Hf O Hf O Hf O O O O O Hf O O Hf O O O Hf O O O O O O O O O O O Hf O Hf O O P O O P P O O O O O P O O O O O O O P P O O O P O P", "tags": "1101100101110010011011110110010001000101000001111001001000110110100010101112221221122122211212112222111212211222211211112211221211212112212211121111111111111111111111111111", "positions_angstrom": [[1.639, 9.694, 11.561], [2.885, 7.235, 9.177], [6.627, 9.704, 5.259], [9.48, 0.25, 10.784], [7.54, 7.313, 9.863], [6.718, 4.893, 7.453], [4.509, 2.993, 8.166], [5.884, 2.927, 9.011], [7.6, 8.615, 7.551], [0.105, 10.192, 11.819], [9.256, 6.137, 11.414], [6.531, 9.65, 9.722], [5.556, 5.339, 5.116], [1.045, 4.351, 5.777], [4.07, 9.962, 9.798], [8.348, 3.036, 8.116], [1.243, 9.675, 5.39], [7.466, 4.74, 10.02], [0.065, 5.823, 10.552], [0.204, 8.68, 6.167], [5.14, 8.678, 11.859], [5.348, 9.858, 10.756], [2.583, 0.509, 11.907], [0.191, 6.935, 9.38], [4.457, 6.346, 7.236], [5.716, 0.712, 11.604], [3.678, 4.506, 13.324], [7.862, 9.688, 6.336], [9.864, 2.401, 6.08], [-0.076, 4.287, 10.101], [4.021, 10.445, 8.276], [7.293, 3.114, 5.668], [2.915, 6.08, 5.143], [0.485, 2.84, 9.659], [3.371, 5.82, 8.298], [4.822, 3.277, 6.587], [7.117, 3.914, 8.697], [9.038, 9.587, 9.733], [1.555, 5.878, 6.032], [7.742, 6.081, 10.891], [3.652, 4.265, 8.716], [3.831, 10.454, 5.155], [1.917, 5.953, 7.614], [3.85, 1.557, 8.365], [6.113, 4.17, 6.114], [2.396, 2.15, 11.943], [3.114, 6.042, 13.01], [7.428, 4.346, 16.991], [5.746, 7.581, 13.999], [1.891, 1.73, 6.008], [5.171, 9.845, 7.294], [1.824, 2.532, 10.496], [8.015, 0.734, 6.825], [0.844, 2.901, 6.513], [6.287, 6.051, 13.729], [9.223, 9.119, 5.658], [2.683, 10.059, 7.44], [0.941, 3.118, 8.126], [1.314, 8.048, 8.965], [7.747, 8.757, 9.18], [2.395, 0.167, 5.954], [1.398, 6.037, 11.433], [0.726, 6.793, 13.776], [8.362, 2.306, 6.646], [1.548, 9.273, 9.993], [4.749, 7.971, 5.237], [0.517, 7.113, 5.775], [4.431, 6.442, 5.621], [9.452, 5.532, 16.091], [0.293, 8.938, 7.774], [9.983, 1.583, 9.972], [5.069, 9.499, 5.695], [4.514, 0.207, 21.06], [5.562, 2.05, 20.664], [0.536, 8.835, 20.578], [3.156, 8.963, 22.946], [4.273, 7.215, 23.235], [5.638, 0.212, 24.708], [1.659, 3.787, 20.247], [3.154, 5.468, 22.947], [4.271, 0.214, 23.232], [-0.231, 6.03, 18.713], [2.265, 5.556, 18.414], [6.937, 8.957, 24.336], [3.156, 1.966, 22.945], [9.726, 7.174, 21.059], [8.406, 5.461, 22.947], [5.682, 1.958, 22.749], [8.081, 0.208, 24.758], [6.89, 3.534, 20.561], [8.648, 7.317, 19.054], [1.688, 8.962, 24.34], [0.45, 5.42, 20.586], [2.832, 3.715, 24.759], [2.029, 5.773, 16.041], [4.366, 3.644, 21.115], [8.081, 3.706, 24.757], [4.27, 3.716, 23.233], [8.086, 7.209, 24.764], [6.933, 1.957, 24.334], [0.468, 4.771, 17.178], [0.418, 3.634, 15.235], [2.219, 8.99, 19.46], [1.685, 1.964, 24.335], [3.418, 7.318, 19.461], [0.389, 3.714, 24.709], [8.407, 8.957, 22.946], [3.365, 0.131, 19.209], [4.656, 5.493, 19.436], [9.525, 7.209, 23.238], [9.521, 3.709, 23.234], [0.436, 8.952, 22.756], [6.936, 5.458, 24.336], [-0.514, 8.74, 18.991], [5.947, 9.034, 20.656], [2.837, 7.216, 24.766], [0.232, 1.951, 20.59], [7.089, 7.416, 20.459], [4.373, 9.726, 14.09], [7.115, 0.448, 20.893], [5.684, 8.955, 22.752], [5.644, 7.209, 24.709], [3.372, 3.834, 19.175], [1.854, 1.019, 20.096], [5.639, 3.712, 24.707], [1.685, 5.464, 24.339], [1.831, 6.899, 20.704], [0.432, 1.958, 22.751], [9.913, 3.514, 18.272], [8.053, 3.491, 18.779], [5.683, 5.459, 22.751], [2.825, 0.595, 17.336], [0.434, 5.458, 22.753], [9.722, 3.736, 21.1], [7.545, 9.633, 18.962], [2.831, 0.215, 24.758], [8.405, 1.956, 22.943], [4.263, 2.054, 19.092], [0.394, 7.208, 24.714], [0.39, 0.214, 24.708], [-0.442, 0.105, 21.192], [6.179, 5.517, 20.669], [4.723, 8.999, 19.107], [9.521, 0.208, 23.234], [6.834, 9.762, 13.293], [5.175, 4.88, 13.742], [3.158, 5.791, 17.051], [8.197, 0.638, 11.71], [1.953, 2.979, 17.521], [7.962, 5.641, 16.36], [1.756, 6.825, 12.761], [7.31, 5.779, 14.926], [6.929, 1.868, 13.539], [1.977, 1.662, 15.348], [1.282, 2.482, 13.122], [6.761, 1.592, 18.761], [5.41, 8.974, 13.419], [7.706, 6.897, 17.187], [2.143, 8.315, 12.319], [2.832, 3.828, 14.523], [8.997, 1.422, 19.396], [0.308, 1.031, 17.19], [7.842, 5.369, 19.428], [3.766, 7.15, 17.345], [6.937, 0.745, 12.633], [1.554, 2.939, 14.602], [4.628, 7.376, 21.129], [4.072, 4.59, 17.079], [3.572, 3.288, 12.201], [1.666, 1.524, 16.984], [6.84, 6.102, 12.212], [7.724, 0.562, 19.443]]}, "run_times": ["melt and quench of 2 cells with the learned potential PET-MAD, 64 runs (172 atoms): 2,562 to 6,478 s each on 4 vCPUs (AMD EPYC, Intel Xeon).", "r²SCAN relaxation, 127 runs (172 atoms): 106 to 929 s each on 16 vCPUs (AMD EPYC, Intel Xeon).", "HSE06 single point, 4 runs (172 atoms): 365 to 768 s each on 16 vCPUs (AMD EPYC, Intel Xeon)."]}